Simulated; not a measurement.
{"title": "an adsorbed Rh atom taking Br from the terrace, and leaving as RhBr, on Rh(111) with 1 Br on the cell's terrace", "sort": "a metal adatom's uptake of a ligand, and its desorption", "process": "chemical etching, by neutral molecules or atoms in a vacuum, with no ions, light or solvent", "equation": "*Rh + *Br → RhBr(g)", "notation": "A star marks an atom or group that is bound to the metal, and (g) one molecule in the gas. The adatom is written with every ligand that touches it, whether or not that also touches the terrace.", "surface": "Rh(111), with one Rh adatom as *Rh, and 1 further Br on the terrace in each cell (1.0 per nm²). A learned potential relaxed 240 arrangements, and DFT 3 of the lowest that have just those ligands on the adatom, a further Br near it and a whole terrace. The lowest that kept those ligands and the terrace in DFT began the search for paths. But the energies count from a form that r²SCAN+rVV10 puts about 0.07 eV lower. It came from a later check, which compared the minima that DFT had already met with any new ones that a learned potential proposed and DFT relaxed, with the further Br at any distance. Another may be lower still.", "series": [{"series": "A metal's adatom takes a ligand from the terrace and desorbs (the element that it takes: Br; the atoms of that element that it already has: 0; its other ligands, which are O atoms: 0; the atoms of that element on the cell's terrace: 1)", "what_changes": "the metal and its face", "here": "Rh on Rh(111)"}, {"series": "A metal's adatom takes a ligand from the terrace and desorbs (the metal and its face: Rh on Rh(111); the atoms of that element that it already has: 0; its other ligands, which are O atoms: 0; the atoms of that element on the cell's terrace: 1)", "what_changes": "the element that it takes", "here": "Br"}, {"series": "A metal's adatom takes a ligand from the terrace and desorbs (the metal and its face: Rh on Rh(111); the element that it takes: Br; its other ligands, which are O atoms: 0; the atoms of that element on the cell's terrace: 1)", "what_changes": "the atoms of that element that it already has", "here": 0}], "method": {"slab": "The slab was cut from the bulk crystal, with 4 atomic layers. The lowest 2 are held at the bulk's places. For this record DFT relaxed all but the 32 held atoms of the slab's 66 (Rh₆₅Br), in a periodic cell of 10.71 by 10.71 Å at 120° (0.99 nm²) that is 22.5 Å high.", "dft": "Plane-wave PAW DFT, with a cutoff of 510 eV (around which the plane waves fade out), a 3×3 mesh of k-points centred on Γ, Gaussian smearing of 0.2 eV and a dipole correction. Each gas is one molecule in a box, at the same cutoff. Structures were converged on r²SCAN+rVV10's own forces, to 0.03 eV/Å unless a doubt says otherwise, by our optimiser, in which a learned potential only chooses the next point. Each energy is then a single point with a search for lower electronic states, magnetic ones included. That search keeps the metal's magnetic order.", "search": "Paths were searched with the potential PET-MAD (PET-MAD-S 1.6, learned from r²SCAN without spin), with D3(BJ) added. From 2 choices of reacting atoms it relaxed 95 poses with the bonds half made, tried to climb from 2 of them to saddles, and drove the bonds from 10 other starts, and found 11 paths, repeats included. The choices were of these sorts: with Br pulled along the terrace; with Br pulled off the terrace. 3 of the lowest paths were then tried in DFT. The record gives the lowest, preferring those without side reactions. Each saddle has a negative curvature in DFT, and was followed down on both sides. A lower path, or another reaction altogether, may exist. Beside those counts, a second search from 22 new starts, with another learned potential, offered DFT one further path. The path leaves out a move of over 1 Å on the terrace. So a learned potential tried 164 hops, turns and uptakes, in search of a whole route, with any minima that the terrace's symmetry or an exchange of like atoms relates taken as one. DFT sized 1 route, by a few steps of relaxation at new minima, and across the proposed modes of new saddles.", "zero_point_terms": "They are harmonic, from the vibrations of 8 atoms at and around the reacting bonds, with all the others held."}, "known_errors": ["This sort of step hasn't been checked against measurements. In a related check of 14 measured bonds of H, O, Cl and I atoms to metals, r²SCAN+rVV10 overbound by a mean 12% (28% in the four with a halogen), where RPBE erred by 5%.", "In 25 such steps whose site and path were searched again, from other seeds and harder, the barrier moved by a mean 0.09 eV (16%). It fell by 0.1 to 0.2 eV in four, and rose by 0.1 to 0.5 eV in six. ", "Energies are electronic ones, extrapolated to no smearing, with no zero-point, thermal or entropy terms and no spin–orbit coupling. They hold for this slab and coverage, and the slab's size wasn't varied for this case.", "The adatom stands for one that a step edge, an ion or earlier etching has supplied, and the cost of making it isn't included. Real metals often etch through a thicker reacted layer, or as dimers and trimers, which weren't calculated."], "doubts": ["The leaving molecule has an open shell, for which semilocal DFT without spin–orbit coupling is less sure. That bears only on the energies to the gas.", "Some of these results are doubtful; see the notes after them."], "reacting_bonds": {"mechanism_searched": "The adatom binds one more Br, which may also stay bound to the terrace. The path ends at the adsorbed RhBr, if that has a minimum, and the desorption is then given only as an energy.", "bonds_to_form": ["Rh65–Br66"], "bonds_free_to_break_or_stay": ["Rh51–Br66", "Rh50–Br66", "Rh62–Br66"]}, "outcome": "One saddle was found on the path. The step's largest rise is from the surface before the step to the products apart. The barrier counts from before a move of 2.7 Å to the path's start, whose own saddle wasn't located. At the path's end the new ligand is on 1 terrace atom.", "values": [{"quantity": "barrier", "definition": "The energy of the saddle less that of the surface before the step.", "eV": {"r²SCAN+rVV10": 0.22, "rev-vdW-DF2": 0.2, "RPBE": 0.17}, "agreement": "The slab's 2 methods with dispersion span 0.02 eV, or 9% of r²SCAN+rVV10's value.", "zero_point_term_to_add_eV": {"r²SCAN+rVV10": -0.01}}, {"quantity": "reverse barrier", "definition": "The energy of the saddle less that of the path's end.", "eV": {"r²SCAN+rVV10": 0.15, "rev-vdW-DF2": 0.17, "RPBE": 0.22}, "agreement": "The slab's 2 methods with dispersion span 0.02 eV, or 13% of r²SCAN+rVV10's value.", "zero_point_term_to_add_eV": {"r²SCAN+rVV10": -0.01}}, {"quantity": "largest rise", "definition": "Each method's own largest rise from one state to a later one, between the reactants and the products, among the states that it calculated. In r²SCAN+rVV10 it's from the surface before the step to the products apart.", "eV": {"r²SCAN+rVV10": 4.42, "rev-vdW-DF2": 4.5, "RPBE": 3.17}, "agreement": "The slab's 2 methods with dispersion span 0.08 eV, or 2% of r²SCAN+rVV10's value.", "zero_point_term_to_add_eV": {"r²SCAN+rVV10": -0.03}}, {"quantity": "reaction energy", "definition": "The energy of the products apart less that of the surface before the step. It's negative where the step releases energy. The surface after was relaxed from this path's end, and may not be in its lowest form.", "eV": {"r²SCAN+rVV10": 4.42, "rev-vdW-DF2": 4.5, "RPBE": 3.12}, "agreement": "The slab's 2 methods with dispersion agree on the sign, and span 0.08 eV, or 2% of r²SCAN+rVV10's value. RPBE, without dispersion, has the same sign as r²SCAN+rVV10.", "zero_point_term_to_add_eV": {"r²SCAN+rVV10": -0.03}}, {"quantity": "reaction energy before anything leaves", "definition": "The energy of the path's end less that of the surface before the step. The path's end may not be the adsorbed product's lowest form.", "eV": {"r²SCAN+rVV10": 0.07, "rev-vdW-DF2": 0.03, "RPBE": -0.04}, "agreement": "The slab's 2 methods with dispersion agree on the sign, and span 0.04 eV. RPBE, without dispersion, has the opposite sign to r²SCAN+rVV10.", "zero_point_term_to_add_eV": {"r²SCAN+rVV10": 0.0}}, {"quantity": "desorption energy of what leaves", "definition": "The energy of the products apart less that of the path's end. It includes the surface's relaxation afterwards, and no barrier to it was searched for. The path's end may not be the adsorbed product's lowest form.", "eV": {"r²SCAN+rVV10": 4.36, "rev-vdW-DF2": 4.48, "RPBE": 3.17}, "agreement": "The slab's 2 methods with dispersion agree on the sign, and span 0.12 eV, or 3% of r²SCAN+rVV10's value. RPBE, without dispersion, has the same sign as r²SCAN+rVV10.", "zero_point_term_to_add_eV": {"r²SCAN+rVV10": -0.03}}], "rate_constants": {"about": "log₁₀ of rates in s⁻¹ over one saddle at one site, by harmonic transition-state theory. Each takes its method's energies, and r²SCAN+rVV10's quantum vibrations of the atoms that the zero-point terms cover, with those under 50 cm⁻¹ raised to that. The spread is that of the methods with dispersion. It isn't the whole error, since tunnelling, other paths, anharmonic motion and the other atoms' entropy are left out. None is given where a barrier is too low for the theory, or from a molecule that the method binds by under 3kT. They haven't been checked against measurements, and aren't rates of growth or etching.", "tables": [{"of": "From the surface before the step over the saddle. The products lie above this saddle, so the whole step can be far slower.", "rates": [{"celsius": 25, "log10_per_second": {"r²SCAN+rVV10": 9.1, "rev-vdW-DF2": 9.5, "RPBE": 9.9}, "spread_in_decades": 0.4}, {"celsius": 250, "log10_per_second": {"r²SCAN+rVV10": 10.7, "rev-vdW-DF2": 10.9, "RPBE": 11.2}, "spread_in_decades": 0.2}, {"celsius": 600, "log10_per_second": {"r²SCAN+rVV10": 11.6, "rev-vdW-DF2": 11.7, "RPBE": 11.8}, "spread_in_decades": 0.1}]}, {"of": "Backwards from the path's end over the saddle.", "rates": [{"celsius": 25, "log10_per_second": {"r²SCAN+rVV10": 9.9, "rev-vdW-DF2": 9.6, "RPBE": 8.8}, "spread_in_decades": 0.3}, {"celsius": 250, "log10_per_second": {"r²SCAN+rVV10": 11.0, "rev-vdW-DF2": 10.8, "RPBE": 10.4}, "spread_in_decades": 0.2}, {"celsius": 600, "log10_per_second": {"r²SCAN+rVV10": 11.6, "rev-vdW-DF2": 11.5, "RPBE": 11.2}, "spread_in_decades": 0.1}]}]}, "notes": ["A separate search found no form of the adsorbed product that lies more than 0.05 eV below the path's end in r²SCAN+rVV10.", "In rev-vdW-DF2 the atoms' moments differ much from r²SCAN+rVV10's in the surface before the step, the saddle, the path's end and the surface after the step.", "In RPBE the atoms' moments differ much from r²SCAN+rVV10's in the surface before the step, the saddle, the path's end and the surface after the step."], "states": {"about": "All of these are r²SCAN+rVV10's, unless a key names another method. An atom's number is its place in the cell, and a bonded neighbour is any atom within about 1.3 times the sum of the covalent radii, which at a saddle can be a mere contact. Energies count from the surface before the step, with any arriving gas far away. An imaginary wavenumber is from DFT's curvature along a direction that the optimiser's model gave, so its size is a lower limit. Atoms' moments are Hirshfeld's. Where a molecule has no bound empty level, its LUMO is a state of its box. A d band's centre is taken from 10 eV below the Fermi level to 5 eV above. The dipole is the whole cell's, and is positive where its positive end is on top.", "in_order": [{"state": "the surface before the step", "is": "a minimum", "energy_eV": 0.0, "lengths_Å": {"Rh65–Br66": 5.58, "Rh51–Br66": 2.55, "Rh50–Br66": 3.72, "Rh62–Br66": 2.55}, "bonded_neighbours_Å": {"Rh50": "9 Rh at 2.64 to 2.70", "Rh51": "Br66 2.55, 9 Rh at 2.61 to 2.76", "Rh62": "Br66 2.55, 9 Rh at 2.61 to 2.76", "Rh65": "Rh57 2.46, Rh56 2.46, Rh60 2.46", "Br66": "Rh51 2.55, Rh62 2.55, Rh63 2.56"}, "bader_charges_e": {"Rh50": -0.03, "Rh51": 0.04, "Rh62": 0.04, "Rh65": 0.03, "Br66": -0.3}, "moments_muB": {"cell": -0.53, "Rh50": -0.5, "Rh51": -0.26, "Rh62": -0.26, "Rh65": -1.13, "Br66": -0.03}, "work_function_eV": 4.67, "d_band_centres_from_the_fermi_level_eV": {"Rh50": -1.97, "Rh51": -2.12, "Rh62": -2.12, "Rh65": -1.65}, "cell's_moment_by_method_muB": {"r²SCAN+rVV10": 0.5, "rev-vdW-DF2": 0.0, "RPBE": 0.0}, "dipole_e_Å": 0.31}, {"state": "the path's start", "is": "a minimum", "energy_eV": 0.03, "lengths_Å": {"Rh65–Br66": 4.15, "Rh51–Br66": 2.57, "Rh50–Br66": 3.72, "Rh62–Br66": 2.55}, "other_bonds_since_the_reactants": "Rh52–Rh65 and Rh53–Rh65 formed, and Rh57–Rh65 and Rh60–Rh65 parted"}, {"state": "the saddle", "is": "a saddle", "energy_eV": 0.22, "lengths_Å": {"Rh65–Br66": 2.99, "Rh51–Br66": 2.54, "Rh50–Br66": 4.23, "Rh62–Br66": 3.36}, "angles_deg": {"Rh51–Br66–Rh65": 76, "Rh50–Br66–Rh65": 104, "Rh62–Br66–Rh65": 127}, "imaginary_wavenumber_per_cm": 44, "bonded_neighbours_Å": {"Rh50": "9 Rh at 2.65 to 2.68", "Rh51": "Br66 2.54, 9 Rh at 2.66 to 2.73", "Rh62": "9 Rh at 2.62 to 2.72", "Rh65": "Rh52 2.40, Rh56 2.47, Rh53 2.56, Br66 2.99", "Br66": "Rh51 2.54, Rh63 2.61, Rh65 2.99"}, "bader_charges_e": {"Rh50": -0.04, "Rh51": 0.04, "Rh62": -0.01, "Rh65": 0.1, "Br66": -0.35}, "moments_muB": {"cell": -0.54, "Rh50": -0.5, "Rh51": -0.21, "Rh62": -0.5, "Rh65": -0.96, "Br66": -0.03}, "work_function_eV": 4.86, "dipole_e_Å": 0.21, "other_bonds_since_the_reactants": "Rh52–Rh65 and Rh53–Rh65 formed, and Rh57–Rh65 and Rh60–Rh65 parted"}, {"state": "the path's end", "is": "a minimum", "energy_eV": 0.07, "lengths_Å": {"Rh65–Br66": 2.49, "Rh51–Br66": 2.52, "Rh50–Br66": 4.02, "Rh62–Br66": 4.04}, "bonded_neighbours_Å": {"Rh50": "9 Rh at 2.64 to 2.69", "Rh51": "Br66 2.52, 9 Rh at 2.67 to 2.73", "Rh62": "9 Rh at 2.65 to 2.69", "Rh65": "Rh56 2.43, Rh52 2.43, Rh53 2.59, Br66 2.49", "Br66": "Rh65 2.49, Rh51 2.52"}, "bader_charges_e": {"Rh50": -0.04, "Rh51": 0.06, "Rh62": -0.04, "Rh65": 0.15, "Br66": -0.34}, "moments_muB": {"cell": 0.23, "Rh50": -0.47, "Rh51": -0.18, "Rh62": -0.47, "Rh65": -0.54, "Br66": -0.02}, "work_function_eV": 5.06, "dipole_e_Å": 0.09, "other_bonds_since_the_reactants": "Rh52–Rh65 and Rh53–Rh65 formed, and Rh57–Rh65, Rh60–Rh65 and Rh63–Br66 parted"}, {"state": "the surface after the step", "is": "a minimum", "bonded_neighbours_Å": {"Rh50": "9 Rh at 2.66 to 2.68", "Rh51": "9 Rh at 2.66 to 2.68", "Rh62": "9 Rh at 2.66 to 2.68"}, "bader_charges_e": {"Rh50": -0.05, "Rh51": -0.05, "Rh62": -0.05}, "moments_muB": {"cell": 0.5, "Rh50": -0.46, "Rh51": -0.46, "Rh62": -0.46}, "work_function_eV": 5.22, "cell's_moment_by_method_muB": {"r²SCAN+rVV10": 0.5, "rev-vdW-DF2": 0.0, "RPBE": 0.0}, "dipole_e_Å": 0.01}, {"state": "the leaving gas", "is": "a molecule of RhBr", "lengths_Å": {"Rh65–Br66": 2.35}, "bonded_neighbours_Å": {"Rh65": "Br66 2.35", "Br66": "Rh65 2.35"}, "bader_charges_e": {"Rh65": 0.43, "Br66": -0.43}, "moments_muB": {"molecule": 2.0, "Rh65": 1.85, "Br66": 0.15}, "homo_lumo_gap_eV": {"r²SCAN+rVV10": 1.42}}]}, "structures": {"about": "Positions in Å of the reacting groups and the atoms that hold them, with the vacuum along +z. The minima and saddles are r²SCAN+rVV10's. The slab is periodic in its plane, so two bonded atoms may be printed a cell apart.", "the path's start": "Rh50 4.04 -0.79 12.50; Rh51 2.72 1.56 12.53; Rh52 1.28 3.86 12.53; Rh53 2.68 6.27 12.53; Rh56 4.10 3.83 12.53; Rh62 1.34 -0.82 12.53; Rh63 -0.04 1.56 12.53; Rh65 2.70 4.66 14.38; Br66 1.33 0.74 14.54", "the saddle": "Rh50 4.03 -0.79 12.50; Rh51 2.70 1.55 12.55; Rh52 1.26 3.87 12.45; Rh53 2.69 6.23 12.57; Rh56 4.09 3.84 12.52; Rh62 1.34 -0.80 12.49; Rh63 -0.01 1.56 12.57; Rh65 2.58 4.43 14.38; Br66 1.44 1.69 14.75", "the path's end": "Rh50 4.02 -0.79 12.50; Rh51 2.68 1.52 12.59; Rh52 1.26 3.85 12.49; Rh53 2.68 6.24 12.56; Rh56 4.09 3.85 12.49; Rh62 1.34 -0.79 12.50; Rh63 -0.02 1.54 12.50; Rh65 2.68 4.41 14.39; Br66 2.71 2.01 15.06"}, "notes_on_the_results": {"doubts": ["In r²SCAN+rVV10 this slab is slightly lower with weak magnetic moments, which are probably an artefact of the functional."]}, "run_times": ["search for an adatom's site with the learned potential PET-MAD and D3(BJ), 2 runs (66 atoms): 299 to 477 s each on 16 vCPUs (AMD EPYC, Intel Xeon).", "r²SCAN+rVV10 relaxation, with the learned potential PET-MAD choosing the steps, 13 runs (64 to 66 atoms): 143 to 2,194 s each on 16 vCPUs (AMD EPYC, AMD EPYC 9755, Intel Xeon).", "r²SCAN+rVV10 single point, with a search for lower electronic states, 15 runs (64 to 66 atoms): 326 to 5,972 s each on 16 vCPUs (AMD EPYC, AMD EPYC 9755, Intel Xeon).", "r²SCAN+rVV10 relaxations of a molecule in the DFT code, from several shapes and spins (2 atoms): 1,904 s on 8 vCPUs (Intel Xeon).", "search for the step's paths with the learned potential PET-MAD and D3(BJ) (66 atoms): 288 s on 16 vCPUs (Intel Xeon).", "starts for a second search with the learned potential PET-MAD and D3(BJ) (66 atoms): 124 s on 8 vCPUs (Intel Xeon).", "searches for saddles and their ends with a learned potential, and not DFT, 6 runs (66 atoms): 4 to 17 s each on one shared H100.", "single points on a second search's paths with the learned potential PET-MAD and D3(BJ) (66 atoms): 23 s on 4 vCPUs (Intel Xeon).", "r²SCAN+rVV10 search for saddles and their ends in the DFT code, with the learned potential PET-MAD choosing the steps (66 atoms): 8,166 s on 16 vCPUs (Intel Xeon Platinum 8488C).", "r²SCAN+rVV10 relaxation of a molecule in the DFT code, with the learned potential PET-MAD choosing the steps, 2 runs (2 atoms): 329 to 636 s each on 8 vCPUs (AMD EPYC 9755).", "r²SCAN+rVV10 single point of a molecule in the DFT code, with a search for lower electronic states, 2 runs (2 atoms): 298 to 637 s each on 8 vCPUs (Intel Xeon).", "rev-vdW-DF2 single point of a molecule in the DFT code, with a search for lower electronic states (2 atoms): 237 s on 8 vCPUs (Intel Xeon).", "RPBE single point of a molecule in the DFT code, with a search for lower electronic states (2 atoms): 114 s on 8 vCPUs (Intel Xeon).", "rev-vdW-DF2 single point, with a search for lower electronic states, 2 runs (66 atoms): 403 to 483 s each on 16 vCPUs (AMD EPYC 9755).", "RPBE single point, with a search for lower electronic states, 2 runs (66 atoms): 316 to 416 s each on 16 vCPUs (AMD EPYC 9755).", "rev-vdW-DF2 single points on 3 structures in the DFT code, with a search for lower electronic states (66 atoms): 1,264 s on 16 vCPUs (AMD EPYC 9755).", "RPBE single points on 3 structures in the DFT code, with a search for lower electronic states (66 atoms): 1,376 s on 16 vCPUs (AMD EPYC 9755).", "r²SCAN+rVV10 force constants by finite differences in the DFT code, 4 runs (64 to 66 atoms): 1,912 to 4,687 s each on 16 vCPUs (AMD EPYC, AMD EPYC 9755, Intel Xeon).", "r²SCAN+rVV10 force constants by finite differences in the DFT code (2 atoms): 1,122 s on 8 vCPUs (Intel Xeon).", "relaxations with a learned potential, and not DFT (66 atoms): 1 s on one shared H100.", "r²SCAN+rVV10 rough relaxation of a proposed saddle across its mode in the DFT code, with the learned potential PET-MAD choosing the steps, 3 runs (66 atoms): 679 to 839 s each on 16 vCPUs (AMD EPYC 9755).", "r²SCAN+rVV10 rough relaxation of a proposed minimum in the DFT code, with the learned potential PET-MAD choosing the steps, 2 runs (66 atoms): 854 s each on 16 vCPUs (AMD EPYC 9755)."]}